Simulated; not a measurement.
{"fragment": "Hf(NH2)(HF)F", "formula": "HfH3NF2", "face": "HfN(100)", "about": "Part of a network of reactions for the thermal atomic layer deposition of HfN on itself. The slab was cut from the crystal at rev-vdW-DF2's lattice (a = 4.529 Å), and is 6.9 Å thick, with its lowest 50% of atoms held and Hf and N outermost. In rev-vdW-DF2 it had the lowest surface energy of 6 endings with the film's own formula, of 6 low-index faces that aren't polar, each in its smallest cell. In rev-vdW-DF2's tests of this slab with Cl, CO and an adatom, a finer k-mesh than the energies' moved an energy of adsorption by up to 0.02 eV (1.1%), a wider cell (where the site was the same) by 0.01 eV (0.6%), and more held layers by 0.07 eV (3.0%), where the percentages are of those energies' mean size. Its low work function can bring the program's warning of density in the vacuum, but 7.5 Å more vacuum moved the energies of NH₃, NH₂ and Br by at most 0.001 eV (0.1% of their binding). Vibrations are taken on a rigid slab, so by the reduced mass the stretch of a bond to one of its N, other than H's, can be a quarter or more too low.", "method": "Plane-wave PAW DFT. rev-vdW-DF2 made the structures and vibrations, from starts that learned potentials proposed, and r²SCAN+rVV10, optB88-vdW and RPBE are single points on those structures. optB88-vdW is close kin to rev-vdW-DF2, so their agreement shows little, and RPBE has no dispersion, so it binds large fragments too weakly. A star marks what is adsorbed. Each fragment is alone in its cell on a clean face, where a film that grows is crowded and rough. Energies are electronic, with no zero-point energy unless they say so. The slab is Hf40N40, with its lowest 40 atoms held, in a cell of 1.03 nm² by 25 Å, with a dipole correction. Its k-mesh is 2×2 shifted for structures and 3×3 for energies, which are extrapolated from a Gaussian smearing of 0.2 eV. Each energy had a search for lower electronic states. rev-vdW-DF2's also tested for a magnet, and the other methods have spin only where it found one. Free molecules and solids were relaxed in rev-vdW-DF2 too, in cells and meshes of their own, and each method has one cutoff for them and the slab. Atoms count as bonded within 1.22 times the sum of their covalent radii plus 0.1 Å, and hollows of different stacking aren't told apart. Wavenumbers are with the slab held still, so by the reduced mass the stretch of a bond to one of its atoms is too low, by up to about half where that atom is much the lighter.", "search": "The learned potential PET-MAD relaxed 112 starts, which were made by docking it at random sites. It then tried 64 changes to the lowest. Another learned potential relaxed 144 more starts. DFT relaxed 2 of the proposed structures.", "known_errors": ["Against 9 binding energies of H, O and small molecules on Ru, Rh and Ir, derived from measurements, the mean absolute error was 0.33 eV (29% of the mean size) in rev-vdW-DF2, 0.49 (43%) in r²SCAN+rVV10, 0.33 (29%) in optB88-vdW and 0.29 (25%) in RPBE. In rev-vdW-DF2, all of them were too strong. RPBE's error is mostly that of NH₃ and two alkanes, which it binds too weakly or not at all. In rev-vdW-DF2, 7 differences between them of over 0.2 eV (0.61 on average) were 25% off, and 100% had the right sign. So rev-vdW-DF2 missed our pass mark (0.2 eV and 25%, with differences under 50% off and 85% right in sign). Trends between faces are barely tested. No measured case had a halogen, a precursor or a large ligand, or was on Mo or a compound.", "In all 26 whole reactions that were checked against tabulated enthalpies (of metal halides, carbonyls and RuO₄), all four methods put the way from the gaseous precursor to the film too far uphill, by a mean 1.6 to 1.9 eV a molecule (47% to 57% of the mean size). Their spread doesn't show this error, and how it's shared among the steps is unknown.", "A random 75 early fragments were searched again, about three times as hard and from another seed. In rev-vdW-DF2 that found a state over 0.1 eV lower (3% of a mean formation energy) in 6 of them, by at most 0.8 eV. The larger ones among them had had about 50 to 65 starts on PET-MAD, where later ones have 112."], "first_starts_that_became_something_else_on_PET-MAD": {"Hf(NH2)F2* + H*": 43, "HfH(NH2)F2*": 39, "Hf(NH3)F2*": 17, "Hf(NH2)F* + F* + H*": 5, "others": 1}, "formation_energy_eV": {"reaction": "Hf(solid) + 2 HF(g) + NH3(g) → Hf(NH2)(HF)F* + H2(g)", "rev-vdW-DF2": -3.87, "r²SCAN+rVV10": -4.37, "optB88-vdW": -4.17, "RPBE": -2.74, "range": "1.63 eV, 43% of their mean size (0.50 eV without RPBE)", "signs": "agree"}, "in_rev-vdW-DF2": {"bonded": "Hf to 4 Hf and 1 N; F to 1 Hf; N to 1 Hf", "bonds_to_the_slab_Å": {"Hf1–N(s)": [2.07], "Hf1–Hf(s)": [3.12, 3.12, 3.13, 3.13], "F4–Hf(s)": [2.29], "N5–Hf(s)": [2.33]}, "own_bonds_Å": {"Hf1–F2": 2.39, "F2–H3": 0.97, "Hf1–F4": 2.16, "Hf1–N5": 2.15, "N5–H6": 1.03, "N5–H7": 1.03}, "bader_charge_e": -0.25, "bader_charges_e": {"Hf1": 1.27, "F2": -0.75, "H3": 0.72, "F4": -0.81, "N5": -1.35, "H6": 0.34, "H7": 0.34}, "work_function_eV": {"clean": 2.87, "with_it": 2.85}, "d_band_centre_of_the_bonded_atoms_when_clean_eV": 1.44, "largest_move_of_a_slab_atom_Å": 0.12, "wavenumbers_cm-1": "42 80 83 116 126 134 156 199 285 317 382 434 483 593 625 627 835 1456 3236 3312 3394", "structure_Å": "Hf1 0.00 0.00 2.04; F2 0.79 -0.41 4.25; H3 1.55 -0.79 3.79; F4 1.92 -0.96 2.21; N5 -1.91 0.95 2.30; H6 -1.93 1.89 2.72; H7 -2.67 0.40 2.72; Hf(s) 1.02 2.09 -0.05; Hf(s) 2.07 -1.04 -0.07; Hf(s) -2.09 1.05 -0.03; Hf(s) -1.06 -2.07 -0.05; N(s) -0.01 0.01 -0.03"}, "doubts": ["Some of these results are doubtful; see the notes after them."], "notes_on_the_results": {"doubts": ["In DFT 1 of its 2 starts didn't stay whole, and the lowest of those became Hf(NH2)F* + HF*, so this minimum may be a high and short-lived one, whose energy is no guide to how strongly the face binds it."]}, "run_times": ["a search for a fragment's poses with the learned potential PET-MAD (87 atoms): 991 s on 16 vCPUs (Intel Xeon).", "relaxations with a learned potential, and not DFT (87 atoms): 26 s on one shared H100.", "rev-vdW-DF2 relaxation of a slab, 3 runs (80 to 87 atoms): 41 to 686 s each on 16 vCPUs (AMD EPYC, Intel Xeon).", "rev-vdW-DF2 single point on a slab, with a search for lower electronic states, 3 runs (80 to 87 atoms): 50 to 641 s each on 16 vCPUs (AMD EPYC, Intel Xeon).", "r²SCAN+rVV10 single point on a slab, with a search for lower electronic states, 2 runs (80 to 87 atoms): 185 to 262 s each on 16 vCPUs (AMD EPYC).", "optB88-vdW single point on a slab, with a search for lower electronic states, 2 runs (80 to 87 atoms): 68 to 106 s each on 16 vCPUs (AMD EPYC, Intel Xeon).", "RPBE single point on a slab, with a search for lower electronic states, 2 runs (80 to 87 atoms): 60 to 96 s each on 16 vCPUs (AMD EPYC).", "rev-vdW-DF2 force constants of an adsorbate by finite differences in the DFT code, 2 runs (87 atoms): 412 to 807 s each on 16 vCPUs (AMD EPYC, Intel Xeon)."]}